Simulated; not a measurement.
{"property": "core-level binding energies and their shifts (XPS)", "surface": "bare amorphous InGaZnO₄", "species": "Cl2 (chlorine), after a reaction on the surface. It is split into Cl (bonded to the surface's Zn) and Cl (bonded to the surface's O and Zn). Within the adsorbate 1 Cl–Cl bond opened. Within the slab 1 Zn–O bond opened.", "structure_from": "r²SCAN+rVV10 in our DFT code relaxed it, after a search with a learned potential. That search was for the whole adsorbate and met this product on the way, so other products may lie lower, and the barrier to it wasn't calculated. In that functional it lies at -1.80 eV from the clean slab and the free adsorbate.", "series": ["Core levels of the products of the adsorption of chlorinating gases on bare amorphous InGaZnO₄, changing the gas"], "slab": "The slab was cut from a glass that the learned potential PET-MAD-S 1.6 quenched from the melt, and that r²SCAN+rVV10 relaxed to zero stress. Its lower part is held, and carries three split water molecules. That potential placed the water, and annealed the slab, and r²SCAN+rVV10 then chose among several forms. Here its cell has 51 O, 12 Zn, 12 In, 12 Ga, 6 H and 2 Cl in all, on 1.16 nm², which makes 0.86 of the added species per nm². This is one patch of 1.2 nm² of one glass, whose sites differ from each other and from other patches'.", "definition": "A binding energy is the energy that takes one electron out of that atom's core shell, with the other electrons relaxed and the nuclei held, as in the main line of an X-ray photoelectron spectrum (XPS). It counts from the clean face's vacuum level, with the substrate's own lines held where they are on the clean face, as spectra are aligned in practice. A measured spectrum counts from the sample's Fermi level, and so lies several eV lower, so it's the distances between the lines here, the substrate's included, that compare with one. A shift is this line less the other, so that a positive one is a higher binding energy. Its initial-state part is the change in the depth of the shell's Kohn–Sham level without a hole, and its final-state part is the rest, which is negative where the hole is better screened. Satellites, multiplets and vibrations are left out.", "method": "Plane-wave PAW DFT in VASP 6.6.1, in r²SCAN, HSE06 and PBEsol, all on that one structure, with a cutoff of 450 eV, real-space projectors, Gaussian smearing of 0.05 eV, the Γ point, and the Coulomb kernel cut off across the vacuum. The PAW files are O, Zn, In_d, Ga_d, H and Cl_GW. Each energy is the difference of two self-consistent total energies, with and without the hole (ΔSCF). The hole is spherical and has no spin, and the rest of the core is frozen. The runs have no spin. The electron leaves the slab. Our own classical correction turns the thin slab, with a hole in every cell, into a thick solid with one hole. It treats the hole as a charge in a layered dielectric (after Komsa and Pasquarello, Phys. Rev. Lett. 110, 095505, 2013), whose permittivity is the slab's own answer to a field in r²SCAN. With a hole the bands' fillings are held, with few or no empty bands, so VASP's warnings of too few bands and of their order are expected. The energy is minimised until a step gains under 3 meV, or for at most 16 steps (twice, if those still gain over 30), in PBEsol from the ground state's orbitals, and then in each other functional from the last one's. That aims at the state which grows out of the ground state, though where the hole pulls an empty level down, electrons can drift into it. Charges are Bader's, from critic2, and count the hole's own. They're only a rough guide to a shift, since a hole makes its atom's basin swell, and the border between two atoms of one element moves easily. So a species' gain of Bader electrons overstates what the hole draws from the slab, most of all where its atom is bonded to the surface. A bond here is a distance within about 0.4 Å of the sum of two covalent radii.", "scale": "The calculation gives only differences, so each functional is made to match one measured line of each element, which no shift depends on: Cl 2p3/2 at 207.39 eV in HCl gas (as given by Beach, 1985); Zn 2p3/2 at 1021.8 eV from the Fermi level in zinc (as given by the X-Ray Data Booklet), with HSE06 made to match r²SCAN on ZnMe2 gas instead; O 1s at 539.9 eV in H2O gas (as given by Ozaki et al., 2016); Ga 2p3/2 at 1116.4 eV from the Fermi level in gallium (as given by the X-Ray Data Booklet), with HSE06 made to match r²SCAN on GaMe3 gas instead; In 3d5/2 at 443.9 eV from the Fermi level in indium (as given by the X-Ray Data Booklet), with HSE06 made to match r²SCAN on InMe3 gas instead. ", "known_errors": "Our lab check was on OH, water and small molecules on oxides, half of them on TiO₂. r²SCAN missed 14 measured shifts between two lines of one element in one sample by 0.30 eV on average, or 11% of their mean size (HSE06 by 0.31 eV and PBEsol by 0.29 eV), and by 1.1 at most, and had the right sign in 14 of the 14 of 0.2 eV or more. It missed 4 distances between lines of unlike elements by 0.34 eV on average, or 0.16% (HSE06 by 0.26 eV and PBEsol by 0.53 eV), and by 0.5 at most. That met our own marks. It had no case like this one, with such a species on this sort of substrate, so these values' errors may be larger. The scale of Zn, Ga and In is set in a metallic crystal, and carries over to other materials less well. On such scales r²SCAN's binding energies of gases were off from measurements by -0.1 to +0.1 eV for Sn, -1.2 to -0.3 eV for Ti, -1.1 to -0.3 eV for Cr, +0.3 to +0.4 eV for Fe and +0.2 to +0.9 eV for Co (at most 0.3%), and no other element was tested. A distance between such a line and another element's has that error too, and shifts between like compounds should be surer. On the molecules by which we chose the PAW files, r²SCAN's shifts differed on average from those of all-electron PySCF, whose whole core relaxes, by 0.09 eV for Cl (3%; 7 molecules; 0.03 eV in the final-state part alone), 0.14 eV for Zn (6%; 3 molecules; 0.29 eV in the final-state part alone), 0.03 eV for O (2%; 8 molecules; 0.05 eV in the final-state part alone), 0.04 eV for Ga (2%; 4 molecules; 0.29 eV in the final-state part alone) and 0.04 eV for In (2%; 3 molecules; 0.08 eV in the final-state part alone). In tests on a few insulators and semiconductors, a line moved by 0.03 eV on average and 0.16 at most with the holes twice as far apart, at the same coverage (21 holes, in PBEsol); by 0.03 eV on average and 0.10 at most with a thicker slab (9 holes, in PBEsol); by 0.01 eV on average and 0.08 at most with a finer k-mesh (15 holes, in PBEsol); by 0.03 eV on average and 0.13 at most with a cutoff of 600 eV and exact projectors (9 holes, in r²SCAN). Between our thin slabs of one compound, the distance of the substrate's own lines from each other varies by up to about 0.4 eV (0.7 in SrTiO₃). No shift of a surface species from a free molecule was checked against measurements, and such a one also has the error of the face's vacuum level. The lines are for this coverage, and include the field of the species in the other cells. In three PBEsol tests outside metals, a quarter of the coverage moved a line by 0.14 to 0.37 eV, or 14 to 27% of the species' change to the vacuum level. A line also depends on its structure: bonds 0.02 Å shorter moved one molecule's Hf 4f by 0.22 eV.", "substrate": {"about": "Its own lines are of a hole on one atom near the clean slab's middle, which is only 5 Å under its outermost atoms, moved by their initial-state shifts to the mean of that element's atoms there.", "binding_energy_eV": {"In 3d5/2": {"r²SCAN": 450.38, "HSE06": 450.5, "PBEsol": 450.19}, "Ga 2p3/2": {"r²SCAN": 1123.01, "HSE06": 1123.15, "PBEsol": 1122.76}, "Zn 2p3/2": {"r²SCAN": 1027.16, "HSE06": 1027.3, "PBEsol": 1027.0}, "O 1s": {"r²SCAN": 536.04, "HSE06": 536.05, "PBEsol": 536.09}}, "standard_deviation_of_those_atoms'_levels_in_r²SCAN_eV": {"In": 0.25, "Ga": 0.2, "Zn": 0.23, "O": 0.27}, "electronic_permittivity_in_the_slab's_middle_in_r²SCAN": 4.2, "change_of_the_vacuum_level_from_the_clean_face's_in_r²SCAN_eV": 0.24}, "lines": [{"line": "Cl 2p3/2", "atom": "Cl1", "which_is": "Cl, bonded to O and Zn of the surface", "atoms_like_it_with_itself": 1, "bond_lengths_ang": {"surface O": [1.69], "surface Zn": [2.46]}, "height_over_the_clean_face's_outermost_heavy_atom_ang": -1.0, "doubt": "Its energy was slow to settle, probably as electrons drifted into a level that the hole pulls down. So every functional's value may include some or all of that transfer, and a measured line may be split, or lie higher. ", "binding_energy_eV": {"r²SCAN": 206.96, "HSE06": 207.43, "PBEsol": 206.83}, "shifts": [{"from": "free Cl2's Cl bonded to Cl", "eV": {"r²SCAN": -0.96, "HSE06": -0.46, "PBEsol": -1.08}, "initial-state_part_in_r²SCAN_eV": 1.53, "final-state_part_in_r²SCAN_eV": -2.49}], "in_r²SCAN": {"bader_charge_without_and_with_the_hole_e": [0.17, 0.44], "species'_gain_of_bader_electrons_with_the_hole": 0.67, "correction_for_the_hole's_images_already_included_eV": 2.52}}, {"line": "Cl 2p3/2", "atom": "Cl2", "which_is": "Cl, bonded to 2 Zn of the surface", "atoms_like_it_with_itself": 1, "bond_lengths_ang": {"surface Zn": [2.27, 2.28]}, "height_over_the_clean_face's_outermost_heavy_atom_ang": 0.5, "binding_energy_eV": {"r²SCAN": 205.02, "HSE06": 205.03, "PBEsol": 205.0}, "shifts": [{"from": "free Cl2's Cl bonded to Cl", "eV": {"r²SCAN": -2.9, "HSE06": -2.86, "PBEsol": -2.91}, "initial-state_part_in_r²SCAN_eV": -0.97, "final-state_part_in_r²SCAN_eV": -1.93}], "in_r²SCAN": {"bader_charge_without_and_with_the_hole_e": [-0.57, 0.09], "species'_gain_of_bader_electrons_with_the_hole": 0.29, "correction_for_the_hole's_images_already_included_eV": 2.79}}, {"line": "Zn 2p3/2", "atom": "Zn3", "which_is": "surface Zn bonded to 3 O, and to Cl of the species", "atoms_like_it_with_itself": 1, "bond_lengths_ang": {"O": [1.88, 1.94, 2.14], "species Cl": [2.27]}, "height_over_the_clean_face's_outermost_heavy_atom_ang": -1.5, "binding_energy_eV": {"r²SCAN": 1027.49, "HSE06": 1027.61, "PBEsol": 1027.36}, "shifts": [{"from": "the substrate's own line", "eV": {"r²SCAN": 0.33, "HSE06": 0.31, "PBEsol": 0.36}, "initial-state_part_in_r²SCAN_eV": 0.22, "final-state_part_in_r²SCAN_eV": 0.11}], "in_r²SCAN": {"bader_charge_without_and_with_the_hole_e": [1.26, 1.85], "correction_for_the_hole's_images_already_included_eV": 2.57}}, {"line": "Zn 2p3/2", "atom": "Zn4", "which_is": "surface Zn bonded to 3 O, and to Cl of the species", "atoms_like_it_with_itself": 2, "bond_lengths_ang": {"O": [1.85, 2.01, 2.02], "species Cl": [2.28]}, "height_over_the_clean_face's_outermost_heavy_atom_ang": -0.8, "binding_energy_eV": {"r²SCAN": 1028.0, "HSE06": 1028.14, "PBEsol": 1027.85}, "shifts": [{"from": "the substrate's own line", "eV": {"r²SCAN": 0.84, "HSE06": 0.84, "PBEsol": 0.86}, "initial-state_part_in_r²SCAN_eV": 0.64, "final-state_part_in_r²SCAN_eV": 0.2}], "in_r²SCAN": {"bader_charge_without_and_with_the_hole_e": [1.29, 1.88], "range_of_the_like_atoms'_initial-state_shifts_from_this_one_eV": [0.0, 0.16], "correction_for_the_hole's_images_already_included_eV": 2.65}}, {"line": "O 1s", "atom": "O5", "which_is": "surface O bonded to 2 Zn, and to Cl of the species", "atoms_like_it_with_itself": 1, "bond_lengths_ang": {"Zn": [1.99, 2.01], "species Cl": [1.69]}, "height_over_the_clean_face's_outermost_heavy_atom_ang": -0.9, "doubt": "Its energy was slow to settle, probably as electrons drifted into a level that the hole pulls down. So every functional's value may include some or all of that transfer, and a measured line may be split, or lie higher. ", "binding_energy_eV": {"r²SCAN": 538.27, "HSE06": 538.66, "PBEsol": 538.28}, "shifts": [{"from": "the substrate's own line", "eV": {"r²SCAN": 2.24, "HSE06": 2.61, "PBEsol": 2.19}, "initial-state_part_in_r²SCAN_eV": 2.09, "final-state_part_in_r²SCAN_eV": 0.15}], "in_r²SCAN": {"bader_charge_without_and_with_the_hole_e": [-0.84, -0.56], "correction_for_the_hole's_images_already_included_eV": 2.52}}], "agreement_of_the_functionals": {"shifts_whose_sign_they_agree_on": 5, "shifts_whose_sign_they_disagree_on": 0, "their_mean_span": "0.23 eV, or 16% of the shifts' mean size"}, "clean_face's_top_atoms'_binding_energies_in_r²SCAN_eV": ["Zn bonded to 3 O, 3.0 Å deep: 1027.48", "Zn bonded to 3 O, 1.9 Å deep: 1028.13", "O bonded to Ga and In, 0.0 Å deep: 535.19", "O bonded to 2 Ga and Zn, 3.1 Å deep: 536.43", "O bonded to Zn and 2 Ga, 0.9 Å deep: 537.14", "O bonded to Ga, Zn and In, 2.0 Å deep: 536.06", "O bonded to Ga, Zn and In, 2.1 Å deep: 536.50", "O bonded to 3 Ga, 2.8 Å deep: 535.98", "O bonded to 3 Ga, 1.5 Å deep: 537.15", "O bonded to 2 Ga, 0.4 Å deep: 535.70"], "structure": {"about": "In Å, with z along the outward normal. The atoms with lines are numbered, and the rest of the species and the slab's nearest atoms follow.", "cell_ang": [[10.829, 0.0, 0.0], [0.318, 10.751, 0.0], [0.0, 0.0, 22.0]], "atoms": ["Cl1 0.00 0.00 0.00", "Cl2 -4.24 1.90 1.54", "Zn3 -4.92 2.77 -0.45", "Zn4 -3.27 0.32 0.20", "O5 -1.37 0.97 0.14", "O -3.94 -1.40 0.29", "O -4.51 4.53 -0.96", "O -6.71 2.45 -1.10", "Zn -1.77 2.17 -1.39", "O -3.60 1.42 -1.46", "Zn 0.68 0.48 -2.31", "Ga -7.12 0.71 -0.83", "Ga -5.75 -1.48 -0.23", "In -3.36 4.52 -2.75", "O -5.80 -0.39 -1.77", "O -0.54 1.93 -2.93", "Ga -5.68 5.90 -1.31", "O 2.51 0.26 -2.19", "Ga -4.13 0.96 -3.18", "O -4.01 2.75 -3.80", "Ga -3.52 -3.13 -0.16", "O -1.66 4.04 -1.49", "O -0.22 -0.89 -3.38", "In -7.52 3.69 -2.66"]}, "run_times": ["the ground state of a slab in VASP, in PBEsol and then r²SCAN and then HSE06, with its answer to a field (95 atoms): 1,195 s on 16 vCPUs (Intel Xeon).", "a core hole of a slab in VASP, in PBEsol and then r²SCAN and then HSE06, 5 runs (95 atoms): 929 to 2,146 s each on 16 vCPUs (AMD EPYC, Intel Xeon)."]}